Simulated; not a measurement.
{"formula": "Sr2Pd3Bi5", "space_group": "Cmc2_1", "property": "electric field gradients and quadrupole couplings", "method": {"name": "r²SCAN+rVV10", "program": "our DFT code", "known_error": "In our tests on 74 crystals, 83 quadrupole couplings of various elements lay typically 10% from the measured ones, and within 25% four times in five, though small ones can be far off."}, "notes": ["The gradients are for atoms at rest. Vzz is the tensor's principal value of largest size. A coupling is the size of eQVzz/h, for the isotope's tabulated quadrupole moment Q (Stone, IAEA, INDC(NDS)-0833, 2021, and for Bi arXiv:2503.19488). A site's number counts its element's sites in the structure's order. The gradients are calculated with harder PAW data than usual, which can change the gradients at elements other than Bi by about a tenth.", "Spin–orbit coupling is left out, which can move the gradients at and beside Bi. In our tests it moved some heavy elements' by next to nothing, and Bi's in Bi₂Se₃ by over half."], "caution": "Some of these results are doubtful; see the notes after them.", "structure": {"cell": {"a": 4.728, "b": 27.674, "c": 7.907}, "sites": [["Sr", "4a", 0, 0.0231, 0], ["Sr", "4a", 0, 0.3289, 0.0216], ["Pd", "4a", 0, 0.106, 0.7335], ["Pd", "4a", 0, 0.2726, 0.5275], ["Pd", "4a", 0, 0.4498, 0.7898], ["Bi", "4a", 0, 0.097, 0.3639], ["Bi", "4a", 0, 0.2053, 0.8163], ["Bi", "4a", 0, 0.2112, 0.2328], ["Bi", "4a", 0, 0.3799, 0.4972], ["Bi", "4a", 0, 0.4523, 0.1736]], "relaxed_in": "r²SCAN+rVV10", "starting_structure": "a calculated one from the Alexandria database"}, "values": {"sites": {"Sr1": {"Vzz_1e21_V_per_m2": 0.77, "asymmetry": 0.06, "isotope": "87Sr", "quadrupole_coupling_size_MHz": 5.66, "highest_NQR_line_MHz": 0.944}, "Sr2": {"Vzz_1e21_V_per_m2": -2.91, "asymmetry": 0.95, "isotope": "87Sr", "quadrupole_coupling_size_MHz": 21.4, "highest_NQR_line_MHz": 3.3}, "Pd1": {"Vzz_1e21_V_per_m2": 3.23, "asymmetry": 0.94, "isotope": "105Pd", "quadrupole_coupling_size_MHz": 51.5, "highest_NQR_line_MHz": 13.8}, "Pd2": {"Vzz_1e21_V_per_m2": 0.76, "asymmetry": 0.95, "isotope": "105Pd", "quadrupole_coupling_size_MHz": 12.2, "highest_NQR_line_MHz": 3.25}, "Pd3": {"Vzz_1e21_V_per_m2": 4.08, "asymmetry": 0.06, "isotope": "105Pd", "quadrupole_coupling_size_MHz": 65.1, "highest_NQR_line_MHz": 19.5}, "Bi1": {"Vzz_1e21_V_per_m2": 62.1, "asymmetry": 0.3, "Vzz_axis": "at 85° to its shortest bond (to Pd)", "isotope": "209Bi", "quadrupole_coupling_size_MHz": 634, "highest_NQR_line_MHz": 105}, "Bi2": {"Vzz_1e21_V_per_m2": -37.6, "asymmetry": 0.4, "Vzz_axis": "at 35° to its shortest bond (to Pd)", "isotope": "209Bi", "quadrupole_coupling_size_MHz": 384, "highest_NQR_line_MHz": 63.2}, "Bi3": {"Vzz_1e21_V_per_m2": 25.7, "asymmetry": 0.02, "Vzz_axis": "at 42° to its shortest bond (to Pd)", "isotope": "209Bi", "quadrupole_coupling_size_MHz": 262, "highest_NQR_line_MHz": 43.6}, "Bi4": {"Vzz_1e21_V_per_m2": 42.1, "asymmetry": 0.27, "Vzz_axis": "at 78° to its shortest bond (to Pd)", "isotope": "209Bi", "quadrupole_coupling_size_MHz": 430, "highest_NQR_line_MHz": 71.2}, "Bi5": {"Vzz_1e21_V_per_m2": 18.3, "asymmetry": 0.15, "Vzz_axis": "towards a neighbouring Pd", "isotope": "209Bi", "quadrupole_coupling_size_MHz": 186, "highest_NQR_line_MHz": 31.0}}}, "ground_state": {"method": "r²SCAN+rVV10", "program": "our DFT code", "energy_above_hull_meV_per_atom": 39, "magnetic_order": "none"}, "notes_on_the_results": {"notes": ["By Löwdin's projections, Bi1's p orbital along the axis of Vzz holds 0.95 electrons, and the two across it 1.20 each on average; Bi2's p orbital along the axis of Vzz holds 1.17 electrons, and the two across it 1.02 each on average; Bi4's p orbital along the axis of Vzz holds 0.92 electrons, and the two across it 1.12 each on average. These counts move charge from anions to cations, so they compare only between sites with like neighbours, and to about 0.03 electron. In our tests such counts followed large changes of a gradient, but not always those of about 10%.", "The gradient at Pd1, Pd2 and Pd3 is what is left of large parts that cancel. In our repeats of gradients over 0.3 × 10²¹ V/m² that passed our other checks, our DFT code's and VASP's sizes differed by over a quarter at 3 of 36 sites of Pd and 12 of 55 of Pt.", "At Sr1, Sr2, Pd1, Pd2 and Pd3, a coarser mesh of k-points may change the gradient by up to a quarter, or by 0.04 × 10²¹ V/m² where it is small.", "Where the asymmetry is near 1, Vzz's sign and axis say little."]}, "run_times": {"this_property": ["Our DFT code, r²SCAN+rVV10 single point with electric field gradients, 2 runs (20 atoms, 800 eV cutoff): 2.4 min (240 k-points) and 8.5 min (360 k-points) on 16 vCPUs.", "Our DFT code, r²SCAN+rVV10 single point (20 atoms, 240 k-points): 81 s on 16 vCPUs (AMD EPYC).", "Together these used 3.3 vCPU-hours."]}}